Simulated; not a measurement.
{"formula": "Na6O(AsO4)I", "space_group": "F-43m", "property": "spin–orbit splittings at the band edges", "method": {"name": "r²SCAN with spin–orbit coupling", "program": "dft", "known_error": "In our tests on 11 semiconductors with no atom heavier than tellurium, r²SCAN's split-off energies were typically 5% under the measured ones (in Carrier and Wei, arXiv:cond-mat/0403409), while its gaps are usually too narrow, and its spin splittings have had only one test against measurement (Sakano et al., arXiv:1205.3005)."}, "notes": ["The bands, and so the gap, were made self-consistent with spin–orbit coupling, with no atom moved.", "The remaining notes are on the crystal's structure and ground state.", "The gap in r²SCAN is typically 20 to 30% too narrow, by our tests."], "structure": {"cell": {"a": 9.616}, "sites": [["Na", "24f", 0.2344, 0, 0], ["As", "4c", 0.25, 0.25, 0.25], ["O", "4a", 0, 0, 0], ["O", "16e", 0.3521, 0.3521, 0.3521], ["I", "4d", 0.75, 0.75, 0.75]], "relaxed_in": "r²SCAN", "starting_structure": "a calculated one, made by putting other elements into a structure from the Materials Project or the Crystallography Open Database and relaxing it with the learned potential PET-OMat"}, "values": {"r²SCAN_gap_without_the_coupling_eV": 2.67, "r²SCAN_gap_with_the_coupling_eV": 2.66, "valence_top_at": "W", "conduction_bottom_at": "Γ", "valence_spin_splitting_meV": 22, "conduction_spin_splitting_meV": 0, "conduction_spin_splitting_coefficient_α_eV_Å": "under 0.05"}, "ground_state": {"method": "r²SCAN", "program": "dft", "energy_above_hull_meV_per_atom": 0, "magnetic_order": "none"}, "notes_on_the_results": {"notes": ["Without the coupling, the valence edge at W has three levels within 74 meV. With it, the second pair of levels there lies 48 meV lower than the first, and the third 80 meV lower. The closest fit to one threefold level has a split-off energy of 20 meV. That doesn't count as a value, since unrelated levels can fit so small an energy by chance.", "Without the coupling, the conduction edge isn't a threefold level that lies clear of the other bands, so it gets no split-off energy.", "Spins at the valence edge: the band's two branches lie 22 meV apart. The edge is a valley away from the k-points at which time reversal makes them meet, so it has no linear coefficient.", "Spins at the conduction edge: the band's two branches lie within 1 meV of each other. Near Γ they have no splitting that is linear in k, or one with a coefficient under 0.05 eV Å."]}, "run_times": {"this_property": ["r²SCAN+SOC single point with band energies (13 atoms, 4×4×4 k-mesh, with a search for the band edges over many further k-points): 9 s on 16 vCPUs (AMD EPYC)."]}}